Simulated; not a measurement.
{"material": "amorphous SiO₂/largely crystalline HfO₂ with an oxide layer of Pm, at 3.6×10¹⁴ cations/cm²", "family": "thinner and thicker dipole layers between amorphous silica and largely crystalline hafnia", "design": {"dopant": "Pm", "codopant": null, "share": 50, "cations": 4}, "added_cations_1e14_per_cm2": {"Pm": 3.63}, "method": "Learned potentials made this structure. NEP89 quenched the two films, and PET-MAD relaxed them, and then, with every mass set to 25 u, melted the middle of the stack at 5000 K, held it at 3200 K for 4.5 ps, cooled it to 1400 K in 9 ps and then to 100 K, and relaxed it. r²SCAN in our DFT code at 500 eV (PAW, Γ point, dipole correction) then relaxed it for up to 12 steps, towards 0.12 eV/Å. Atoms tagged 0 stayed where the potentials put them, and those tagged 2 moved as one body. The undoped stacks' and crystalline oxides' values were calculated beforehand in our DFT code, with the same PAW files. A threshold shift is the vacuum step of a blank, which is the same stack with a layer of HfO₂, less this stack's. The learned potential is poor for open 4f shells, so it melted La in place of Pm, and only the DFT relaxation tells the two apart. There Pm is trivalent, with its 4f electrons held in the core, so their levels are left out of the gap. The blank's layer has as many cations as this one. What HSE06 adds to the blank is taken from a blank with eight. No cell was tested for whether bonds still join the silica to the hafnia.", "check_against_measurements": "At this dose the method failed its check. With La, Al and Y, mean shifts from the blank were 0.165 V off, where predicting no shift gives 0.166, though the three came out in the measured order. From the stack with no layer, which wasn't the check's zero, they were 0.05 V off. The measured values were interpolated or scaled from other doses, and the other elements and quantities are unchecked at this one. No measured shift was compared for Pm.", "limits": "There is no silicon channel, gate metal or fixed charge, and the layer was put at the interface by hand. The potentials have no explicit long-range electrostatics. PET-MAD's energies favour large dipoles more than r²SCAN's do, so it probably exaggerates differences between layers. The slab's free faces can set its gap. The melt's height is fixed by an assumed volume for each oxide, which the added thickness mostly repeats.", "note": "This is one small glass. Its step scatters from glass to glass by 0.6 to 1.2 V, depending on the layer, so only the mean of many is a prediction. A state's shares are as our DFT code divides it among the atoms, and another division would give other shares.", "caution": "Some of these results are doubtful; see the notes after them.", "zero_of_the_shifts": "The blank only adds HfO₂ to HfO₂, which should shift nothing, yet its vacuum step lies 0.21 ± 0.05 V from that of the stack with no layer, for an unknown cause. So the zero of these shifts is unsure by about that much, and those from the blank were mostly more negative than the measured ones.", "threshold_shift_of_all_cells_V": {"mean": -0.421, "standard_error": 0.082, "cells": 128, "mean_from_the_stack_with_no_layer": -0.207}, "r2SCAN": {"vacuum_step_hafnia_less_silica_eV": -0.853, "slab_gap_eV": 4.439, "highest_filled_state_shares": {"Si": 0.0, "O": 0.95, "Hf": 0.05, "Pm": 0.0}, "lowest_empty_state_shares": {"Si": 0.06, "O": 0.54, "Hf": 0.16, "Pm": 0.24}, "threshold_shift_V": -0.3, "largest_force_left_eV_per_angstrom": 0.076, "dopants": {"Pm": {"effective_coordination_number": 4.75, "oxygen_bond_angstrom": 2.319, "share_of_its_oxygens_on_Si": 0.41, "share_of_its_oxygens_on_Hf": 0.71}}, "Si_O_Si_bridges": 40, "oxygens_on_one_Si": 16, "O_O_bonds": 0}, "structure_from_the_learned_potentials": {"cell_angstrom": [10.5, 10.5, 28.0], "elements": "Si O O O O Si O Si O O O O O O O O Si O O O O Si Si O Si Si Si Si O O O O O O O O O Si O O O Si Si O O O Si O Si Si Si Si O O Si O O O O O O O Si Si O O Si Si O Si O O Hf O O O Hf O O Hf O Hf Hf Hf O O O Hf Hf Hf O O O O O O O O O O O Hf O Hf Hf O O O Hf Hf O Hf O Hf O O O O O Hf Hf O O O O O Hf O O O O Hf Hf O Hf O O O O O O O Hf Hf O O O Pm Pm Pm O O Pm O", "tags": "1111100110011010000000000111011101111111110010011001101101101011000000012121111111212112121212121221222211211111112122222122211122122111222212221111111111", "positions_angstrom": [[2.959, 0.655, 11.097], [5.741, 3.632, 10.857], [0.582, 7.978, 10.788], [2.431, 0.011, 12.471], [7.571, 10.052, 14.484], [8.188, 0.898, 6.766], [1.486, 5.811, 5.118], [4.559, 7.622, 15.207], [0.065, 5.639, 11.677], [5.612, 6.841, 7.114], [10.018, 4.666, 8.377], [8.102, 3.191, 9.672], [4.229, 6.075, 14.79], [2.063, 1.444, 7.737], [8.925, 9.199, 10.103], [3.98, 1.221, 5.789], [5.26, 0.381, 6.36], [0.76, 6.857, 7.433], [5.217, 0.581, 7.96], [10.128, 4.132, 5.87], [8.543, 2.496, 7.093], [6.962, 6.324, 7.912], [1.515, 7.2, 6.027], [6.756, 0.891, 5.954], [4.861, 9.972, 9.068], [1.234, 6.524, 11.042], [9.18, 2.173, 10.435], [1.003, 10.148, 13.156], [9.312, 0.175, 5.792], [3.161, 8.526, 15.185], [9.632, 4.73, 13.847], [2.586, 6.633, 11.893], [3.102, 7.544, 6.24], [3.585, 2.133, 11.423], [7.95, 4.875, 11.69], [0.84, 8.827, 16.336], [6.271, 9.369, 9.654], [1.584, 8.046, 15.117], [1.794, 0.377, 10.006], [10.191, 1.529, 9.307], [6.672, 5.507, 9.34], [4.9, 2.875, 12.06], [1.259, 4.335, 5.831], [4.125, 8.691, 8.375], [1.646, 5.785, 9.649], [7.865, 5.227, 7.047], [2.407, 1.551, 6.107], [10.288, 10.107, 12.087], [9.518, 4.573, 12.235], [0.943, 5.465, 8.254], [9.067, 4.085, 7.126], [7.75, 9.164, 9.048], [6.824, 4.13, 17.529], [0.387, 9.993, 7.656], [9.758, 8.723, 11.375], [0.678, 0.687, 14.31], [1.448, 0.438, 5.411], [8.257, 1.18, 11.318], [4.499, 4.104, 13.037], [7.754, 7.709, 8.345], [9.93, 3.14, 11.546], [8.077, 10.421, 8.111], [7.145, 4.3, 10.357], [7.108, 2.712, 18.261], [0.643, 8.482, 5.474], [5.111, 9.277, 6.035], [0.287, 9.986, 6.033], [4.492, 8.036, 6.918], [2.027, 2.975, 5.373], [0.948, 0.635, 8.658], [1.867, 4.512, 7.334], [0.647, 2.665, 19.021], [8.45, 9.678, 21.344], [8.638, 2.178, 14.349], [4.569, 9.671, 22.83], [5.908, 2.724, 19.35], [10.204, 0.845, 18.754], [9.593, 6.03, 16.855], [1.108, 1.152, 17.13], [4.52, 7.881, 18.648], [3.534, 6.08, 19.28], [7.572, 6.259, 17.368], [0.616, 0.916, 22.441], [7.589, 9.971, 17.482], [7.335, 0.929, 21.061], [8.778, 5.945, 19.158], [1.349, 6.471, 15.17], [5.867, 0.924, 22.455], [0.187, 4.925, 15.559], [3.207, 6.162, 21.35], [8.013, 8.156, 16.871], [1.76, 9.664, 22.868], [8.523, 2.618, 19.081], [4.57, 6.166, 22.832], [3.99, 4.023, 17.071], [1.762, 6.161, 22.869], [5.834, 1.918, 12.996], [7.015, 6.178, 22.882], [1.765, 2.663, 22.868], [3.406, 2.725, 19.23], [4.62, 4.421, 20.867], [0.618, 7.914, 22.446], [4.616, 0.919, 20.869], [0.617, 4.414, 22.444], [2.306, 9.942, 17.425], [3.508, 9.831, 19.197], [4.573, 2.673, 22.824], [1.019, 8.623, 13.718], [10.187, 1.816, 15.591], [2.198, 2.944, 17.556], [2.702, 7.957, 17.807], [4.838, 0.942, 18.772], [5.895, 9.661, 18.554], [9.938, 4.264, 18.573], [9.862, 0.928, 20.857], [3.62, 1.038, 17.19], [9.867, 7.923, 20.862], [4.62, 7.914, 20.872], [9.82, 9.678, 22.815], [5.866, 4.424, 22.457], [8.453, 6.177, 21.35], [5.5, 8.007, 13.911], [7.338, 7.926, 21.064], [7.016, 2.675, 22.877], [7.012, 9.675, 22.874], [5.966, 6.313, 18.656], [4.84, 4.566, 18.824], [8.62, 9.931, 19.157], [2.089, 0.914, 21.053], [9.821, 6.172, 22.823], [1.316, 3.237, 15.59], [8.451, 2.678, 21.346], [3.206, 9.665, 21.351], [8.823, 7.889, 12.355], [7.626, 1.032, 13.214], [0.878, 9.755, 18.859], [9.864, 4.426, 20.861], [2.093, 7.913, 21.06], [7.337, 4.431, 21.066], [2.089, 4.414, 21.055], [9.526, 3.46, 16.746], [9.823, 2.674, 22.817], [5.868, 7.921, 22.459], [3.205, 2.666, 21.346], [4.202, 10.362, 10.464], [6.998, 5.833, 15.498], [5.198, 7.874, 16.661], [7.885, 7.829, 14.351], [4.608, 6.343, 12.406], [5.462, 4.138, 15.268], [6.614, 1.409, 17.413], [9.16, 0.676, 16.964], [0.48, 7.458, 18.466], [1.199, 4.833, 17.797]]}, "structure_after_r2SCAN": {"cell_angstrom": [10.5, 10.5, 28.0], "elements": "Si O O O O Si O Si O O O O O O O O Si O O O O Si Si O Si Si Si Si O O O O O O O O O Si O O O Si Si O O O Si O Si Si Si Si O O Si O O O O O O O Si Si O O Si Si O Si O O Hf O O O Hf O O Hf O Hf Hf Hf O O O Hf Hf Hf O O O O O O O O O O O Hf O Hf Hf O O O Hf Hf O Hf O Hf O O O O O Hf Hf O O O O O Hf O O O O Hf Hf O Hf O O O O O O O Hf Hf O O O Pm Pm Pm O O Pm O", "tags": "1111100110011010000000000111011101111111110010011001101101101011000000012121111111212112121212121221222211211111112122222122211122122111222212221111111111", "positions_angstrom": [[2.939, 0.629, 11.081], [5.688, 3.682, 10.865], [0.538, 7.905, 10.795], [2.423, -0.044, 12.438], [7.432, 9.933, 14.466], [8.188, 0.898, 6.766], [1.486, 5.811, 5.118], [4.458, 7.538, 15.072], [0.05, 5.543, 11.644], [5.612, 6.841, 7.114], [10.018, 4.666, 8.377], [8.043, 3.148, 9.633], [4.144, 5.974, 14.716], [2.063, 1.444, 7.737], [8.916, 9.144, 10.102], [3.98, 1.221, 5.789], [5.26, 0.381, 6.36], [0.76, 6.857, 7.433], [5.217, 0.581, 7.96], [10.128, 4.132, 5.87], [8.543, 2.496, 7.093], [6.962, 6.324, 7.912], [1.515, 7.2, 6.027], [6.756, 0.891, 5.954], [4.861, 9.972, 9.068], [1.21, 6.463, 11.048], [9.127, 2.112, 10.377], [0.997, 10.048, 13.102], [9.312, 0.175, 5.792], [3.066, 8.441, 15.102], [9.631, 4.551, 13.795], [2.548, 6.571, 11.908], [3.102, 7.544, 6.24], [3.546, 2.119, 11.378], [7.949, 4.813, 11.658], [0.738, 8.592, 16.215], [6.273, 9.375, 9.649], [1.509, 7.883, 14.973], [1.774, 0.35, 9.999], [10.177, 1.522, 9.256], [6.67, 5.498, 9.329], [4.886, 2.8, 12.02], [1.259, 4.335, 5.831], [4.125, 8.691, 8.375], [1.653, 5.763, 9.644], [7.865, 5.227, 7.047], [2.407, 1.551, 6.107], [10.256, 10.067, 12.061], [9.508, 4.469, 12.191], [0.943, 5.465, 8.254], [9.067, 4.085, 7.126], [7.75, 9.163, 9.047], [6.786, 3.935, 17.325], [0.387, 9.993, 7.656], [9.725, 8.66, 11.386], [0.7, 0.511, 14.314], [1.448, 0.438, 5.411], [8.206, 1.085, 11.204], [4.476, 3.959, 13.07], [7.754, 7.709, 8.345], [9.901, 3.048, 11.482], [8.077, 10.421, 8.111], [7.123, 4.276, 10.334], [7.067, 2.522, 18.076], [0.643, 8.482, 5.474], [5.111, 9.277, 6.035], [0.287, 9.986, 6.033], [4.492, 8.036, 6.918], [2.027, 2.975, 5.373], [0.948, 0.635, 8.658], [1.867, 4.512, 7.334], [0.615, 2.466, 18.881], [8.415, 9.473, 21.173], [8.635, 1.987, 14.177], [4.534, 9.466, 22.66], [5.884, 2.541, 19.184], [10.157, 0.627, 18.599], [9.608, 5.961, 16.679], [1.054, 0.953, 17.014], [4.471, 7.69, 18.479], [3.523, 5.876, 19.117], [7.593, 6.074, 17.188], [0.581, 0.711, 22.27], [7.523, 9.791, 17.298], [7.3, 0.724, 20.89], [8.767, 5.762, 18.991], [1.364, 6.302, 14.957], [5.832, 0.719, 22.284], [0.218, 4.79, 15.47], [3.172, 5.957, 21.179], [7.937, 7.977, 16.65], [1.726, 9.459, 22.698], [8.476, 2.425, 18.908], [4.535, 5.96, 22.661], [3.943, 3.835, 16.929], [1.727, 5.956, 22.698], [5.833, 1.792, 12.858], [6.98, 5.972, 22.712], [1.73, 2.458, 22.697], [3.381, 2.521, 19.07], [4.585, 4.216, 20.696], [0.583, 7.709, 22.275], [4.581, 0.714, 20.698], [0.582, 4.209, 22.274], [2.251, 9.735, 17.261], [3.462, 9.639, 19.014], [4.538, 2.468, 22.653], [1.002, 8.496, 13.574], [10.127, 1.677, 15.484], [2.159, 2.729, 17.418], [2.631, 7.736, 17.681], [4.795, 0.754, 18.6], [5.865, 9.484, 18.422], [9.929, 4.064, 18.464], [9.828, 0.723, 20.686], [3.562, 0.843, 17.026], [9.832, 7.718, 20.691], [4.585, 7.708, 20.701], [9.785, 9.472, 22.644], [5.831, 4.219, 22.286], [8.418, 5.972, 21.179], [5.375, 7.864, 13.733], [7.303, 7.72, 20.893], [6.981, 2.47, 22.706], [6.977, 9.47, 22.703], [5.931, 6.134, 18.41], [4.821, 4.381, 18.668], [8.572, 9.718, 18.969], [2.054, 0.709, 20.882], [9.786, 5.967, 22.652], [1.283, 3.056, 15.485], [8.416, 2.473, 21.175], [3.171, 9.46, 21.181], [8.774, 7.859, 12.38], [7.584, 0.843, 13.106], [0.822, 9.532, 18.702], [9.829, 4.221, 20.69], [2.058, 7.708, 20.889], [7.302, 4.226, 20.895], [2.054, 4.208, 20.884], [9.486, 3.342, 16.612], [9.788, 2.469, 22.646], [5.834, 7.716, 22.288], [3.17, 2.46, 21.176], [4.198, 10.366, 10.451], [6.948, 5.708, 15.32], [5.143, 7.822, 16.487], [7.657, 7.744, 14.263], [4.522, 6.127, 12.405], [5.362, 4.104, 15.216], [6.551, 1.222, 17.24], [9.097, 0.52, 16.815], [0.41, 7.303, 18.28], [1.156, 4.668, 17.658]]}, "notes_on_the_results": {"known_limit": "Where our DFT code holds a lanthanide's 4f shell in the core, it uses pslibrary's PAW files with an added f projector. That projector was set by agreement with VASP, so a repeat in VASP isn't wholly independent. "}, "run_times": ["melt and quench of 2 cells with the learned potential PET-MAD, 64 runs (154 atoms): 2,827 to 5,290 s each on 4 vCPUs (AMD EPYC).", "r²SCAN relaxation in our DFT code, 128 runs (154 atoms): 116 to 854 s each on 16 vCPUs (AMD EPYC, Intel Xeon).", "HSE06 single point in our DFT code, 4 runs (154 atoms): 492 to 603 s each on 16 vCPUs (AMD EPYC)."]}